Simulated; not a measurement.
{"material": "amorphous Ca₂La₂O₅ on GaN", "family": "amorphous insulators on GaN and silicon carbide", "design": {"channel": "GaN", "host": "La", "guest": "Ca", "share": 0.5, "nitrogen": 0}, "what": "one periodic stack of amorphous Ca₂La₂O₅ and GaN(0001), with two interfaces", "formula": "Ca24Ga120La24H18N120O69", "method": "Quenched from the melt with the learned potential PET-MAD, and partly relaxed in r²SCAN with the channel's inner planes held. The barriers use this stack's line-up, HSE06 edges for the channel, and dielectric-dependent PBE0 edges for the vibrating glass. The channel is two mirrored halves, whose backs are capped with hydrogen and face each other across a gap.", "check_against_measurements": {"summary": "Barriers for holes were compared with 18 photoemission values from three groups, mostly of simple oxides on GaN. A change of insulator within one group's values was 0.63 eV off, against 1.03 eV for predicting no change, but among the metal oxides alone it was hardly better than predicting no change. Barriers for electrons failed the same check (1.6 eV off, no better than no change), and oxynitrides, the interface's own dipole and the other properties are unchecked.", "properties": {"barrier for holes": {"bar": "missed, with an error in a change of 0.63 eV, where 0.5 was allowed and predicting no change gives 1.03", "least_change_taken_as_resolved": "0.65 eV"}}, "failed": {"barrier for electrons": "an error in a change of 1.63 eV, against a bar of 0.50 and 1.60 for predicting no change"}}, "known_limit": "Against 12 measured cases on GaN and SiC, ten of this method's conduction edges were within about 0.8 eV, as often high as low. MgO's was about 3 eV too low, and that of an oxide of Al and Ti 1.5 eV too high. So a change in the barrier for electrons between insulators was no better than predicting none.", "caveats": ["By our own rule, a cell is partly crystallised if its cations' strongest Bragg peak is over half a perfect crystal's. Glassy ones have 0.15 to 0.4 of it, and some lie between.", "The hybrid's gaps of these glasses can miss those of real films by about 2 eV either way. Silica's is 9.9 eV against a measured 8.9 (Afanas'ev and Stesmans, 2000), and MgO's barriers on GaN are 2.3 eV for holes and 0.1 for electrons, against a measured 1.2 and 2.8 (Supardan and colleagues, 2019)."], "against_photoemission": "This very pair wasn't compared. In the check's La₂O₃ on GaN, the barrier for holes is 0.97 eV below one group's measured value. This design may miss by another amount.", "quench_ps": 13.8, "partly_crystallised": false, "strongest_bragg_peak_of_the_cations": 0.35, "barriers_ev": {"electrons": 1.528, "holes": 0.374}, "r2scan_gap_at_one_k_point_ev": 1.855, "largest_force_left_ev_angstrom": 0.292, "structure_from_learned_potential": {"lattice_angstrom": [[9.567, 5.524, 0.0], [-9.567, 5.524, 0.0], [0.0, 0.0, 49.291]], "sites_fractional": [["Ga", 0.0001, 0.4983, 0.5596], ["Ga", 0.1618, 0.825, 0.5714], ["Ga", 0.0068, 0.0081, 0.5715], ["Ga", 0.1664, 0.3394, 0.5709], ["Ga", 0.3388, 0.6665, 0.5684], ["Ga", 0.3418, 0.1636, 0.57], ["Ga", 0.4938, 0.4963, 0.5716], ["Ga", 0.6732, 0.8339, 0.5711], ["Ga", 0.4988, 0.9925, 0.5694], ["Ga", 0.6649, 0.3325, 0.5598], ["Ga", 0.8299, 0.6629, 0.5709], ["Ga", 0.8305, 0.1735, 0.571], ["N", 0.1681, 0.6655, 0.5556], ["N", 0.3295, 0.9911, 0.5569], ["N", 0.175, 0.173, 0.5581], ["N", 0.3321, 0.4982, 0.5559], ["N", 0.5059, 0.8315, 0.5559], ["N", 0.4994, 0.3343, 0.5553], ["N", 0.664, 0.6623, 0.5574], ["N", 0.8375, 0.0071, 0.558], ["N", 0.6628, 0.1639, 0.5553], ["N", 0.8335, 0.5, 0.5546], ["N", 0.9984, 0.8337, 0.5581], ["N", 0.9985, 0.3304, 0.5553], ["Ga", 0.1702, 0.67, 0.5155], ["Ga", 0.3328, 0.9988, 0.5171], ["Ga", 0.1676, 0.1673, 0.5176], ["Ga", 0.3332, 0.4994, 0.5167], ["Ga", 0.5017, 0.8331, 0.5166], ["Ga", 0.4967, 0.3337, 0.5155], ["Ga", 0.6655, 0.6661, 0.5175], ["Ga", 0.8339, 0.0001, 0.5177], ["Ga", 0.6662, 0.1634, 0.5154], ["Ga", 0.8332, 0.5023, 0.5141], ["Ga", 0.0002, 0.8343, 0.5177], ["Ga", 0.0002, 0.3298, 0.5154], ["N", 0.0, 0.5, 0.5035], ["N", 0.1667, 0.8333, 0.5035], ["N", 0.0, 0.0, 0.5035], ["N", 0.1667, 0.3333, 0.5035], ["N", 0.3333, 0.6667, 0.5035], ["N", 0.3333, 0.1667, 0.5035], ["N", 0.5, 0.5, 0.5035], ["N", 0.6667, 0.8333, 0.5035], ["N", 0.5, 0.0, 0.5035], ["N", 0.6667, 0.3333, 0.5035], ["N", 0.8333, 0.6667, 0.5035], ["N", 0.8333, 0.1667, 0.5035], ["Ga", 0.0, 0.5, 0.4638], ["Ga", 0.1667, 0.8333, 0.4638], ["Ga", 0.0, 0.0, 0.4638], ["Ga", 0.1667, 0.3333, 0.4638], ["Ga", 0.3333, 0.6667, 0.4638], ["Ga", 0.3333, 0.1667, 0.4638], ["Ga", 0.5, 0.5, 0.4638], ["Ga", 0.6667, 0.8333, 0.4638], ["Ga", 0.5, 0.0, 0.4638], ["Ga", 0.6667, 0.3333, 0.4638], ["Ga", 0.8333, 0.6667, 0.4638], ["Ga", 0.8333, 0.1667, 0.4638], ["N", 0.1667, 0.6667, 0.4509], ["N", 0.3333, 1.0, 0.4509], ["N", 0.1667, 0.1667, 0.4509], ["N", 0.3333, 0.5, 0.4509], ["N", 0.5, 0.8333, 0.4509], ["N", 0.5, 0.3333, 0.4509], ["N", 0.6667, 0.6667, 0.4509], ["N", 0.8333, 1.0, 0.4509], ["N", 0.6667, 0.1667, 0.4509], ["N", 0.8333, 0.5, 0.4509], ["N", 0.0, 0.8333, 0.4509], ["N", 1.0, 0.3333, 0.4509], ["Ga", 0.1667, 0.6667, 0.4111], ["Ga", 0.3333, 1.0, 0.4111], ["Ga", 0.1667, 0.1667, 0.4111], ["Ga", 0.3333, 0.5, 0.4111], ["Ga", 0.5, 0.8333, 0.4111], ["Ga", 0.5, 0.3333, 0.4111], ["Ga", 0.6667, 0.6667, 0.4111], ["Ga", 0.8333, 1.0, 0.4111], ["Ga", 0.6667, 0.1667, 0.4111], ["Ga", 0.8333, 0.5, 0.4111], ["Ga", 0.0, 0.8333, 0.4111], ["Ga", 1.0, 0.3333, 0.4111], ["N", 0.0, 0.5, 0.3982], ["N", 0.1667, 0.8333, 0.3982], ["N", 0.0, 0.0, 0.3982], ["N", 0.1667, 0.3333, 0.3982], ["N", 0.3333, 0.6667, 0.3982], ["N", 0.3333, 0.1667, 0.3982], ["N", 0.5, 0.5, 0.3982], ["N", 0.6667, 0.8333, 0.3982], ["N", 0.5, 0.0, 0.3982], ["N", 0.6667, 0.3333, 0.3982], ["N", 0.8333, 0.6667, 0.3982], ["N", 0.8333, 0.1667, 0.3982], ["Ga", 0.0, 0.5, 0.3585], ["Ga", 0.1667, 0.8333, 0.3585], ["Ga", 0.0, 0.0, 0.3585], ["Ga", 0.1667, 0.3333, 0.3585], ["Ga", 0.3333, 0.6667, 0.3585], ["Ga", 0.3333, 0.1667, 0.3585], ["Ga", 0.5, 0.5, 0.3585], ["Ga", 0.6667, 0.8333, 0.3585], ["Ga", 0.5, 0.0, 0.3585], ["Ga", 0.6667, 0.3333, 0.3585], ["Ga", 0.8333, 0.6667, 0.3585], ["Ga", 0.8333, 0.1667, 0.3585], ["N", 0.1667, 0.6667, 0.3455], ["N", 0.3333, 1.0, 0.3455], ["N", 0.1667, 0.1667, 0.3455], ["N", 0.3333, 0.5, 0.3455], ["N", 0.5, 0.8333, 0.3455], ["N", 0.5, 0.3333, 0.3455], ["N", 0.6667, 0.6667, 0.3455], ["N", 0.8333, 1.0, 0.3455], ["N", 0.6667, 0.1667, 0.3455], ["N", 0.8333, 0.5, 0.3455], ["N", 0.0, 0.8333, 0.3455], ["N", 1.0, 0.3333, 0.3455], ["H", 0.3333, 1.0, 0.3248], ["H", 0.1667, 0.1667, 0.3248], ["H", 0.3333, 0.5, 0.3248], ["H", 0.5, 0.8333, 0.3248], ["H", 0.6667, 0.6667, 0.3248], ["H", 0.6667, 0.1667, 0.3248], ["H", 0.8333, 0.5, 0.3248], ["H", 0.0, 0.8333, 0.3248], ["H", 1.0, 0.3333, 0.3248], ["Ga", 0.0048, 0.4977, 0.9965], ["Ga", 0.1632, 0.8291, 0.9995], ["Ga", 0.0023, 0.0025, 0.0093], ["Ga", 0.1683, 0.3321, 0.9984], ["Ga", 0.3411, 0.6701, 0.9982], ["Ga", 0.3366, 0.1599, 0.9986], ["Ga", 0.5003, 0.4983, 0.0077], ["Ga", 0.6819, 0.8365, 0.0014], ["Ga", 0.5011, 0.9974, 0.9995], ["Ga", 0.6703, 0.3349, 0.9992], ["Ga", 0.8328, 0.6603, 0.001], ["Ga", 0.8299, 0.1678, 0.9996], ["N", 0.1703, 0.6644, 0.0116], ["N", 0.3327, 0.9939, 0.0129], ["N", 0.1735, 0.1683, 0.0129], ["N", 0.3328, 0.4994, 0.0127], ["N", 0.5096, 0.8338, 0.0123], ["N", 0.5, 0.3304, 0.0129], ["N", 0.6682, 0.6642, 0.0143], ["N", 0.8377, 0.0071, 0.0151], ["N", 0.6636, 0.166, 0.0131], ["N", 0.8397, 0.4976, 0.0129], ["N", 0.9975, 0.8318, 0.0141], ["N", 0.0021, 0.3319, 0.0119], ["Ga", 0.1665, 0.6655, 0.0517], ["Ga", 0.3334, 0.9987, 0.0524], ["Ga", 0.1704, 0.1699, 0.0534], ["Ga", 0.3313, 0.5005, 0.0531], ["Ga", 0.5005, 0.8335, 0.0522], ["Ga", 0.5006, 0.3309, 0.0532], ["Ga", 0.6684, 0.668, 0.0541], ["Ga", 0.8319, 0.0015, 0.0544], ["Ga", 0.666, 0.1663, 0.0525], ["Ga", 0.8348, 0.4987, 0.0523], ["Ga", 0.0003, 0.8311, 0.0539], ["Ga", 0.9998, 0.3337, 0.0518], ["N", 0.0, 0.5, 0.0657], ["N", 0.1667, 0.8333, 0.0657], ["N", 0.0, 0.0, 0.0657], ["N", 0.1667, 0.3333, 0.0657], ["N", 0.3333, 0.6667, 0.0657], ["N", 0.3333, 0.1667, 0.0657], ["N", 0.5, 0.5, 0.0657], ["N", 0.6667, 0.8333, 0.0657], ["N", 0.5, 0.0, 0.0657], ["N", 0.6667, 0.3333, 0.0657], ["N", 0.8333, 0.6667, 0.0657], ["N", 0.8333, 0.1667, 0.0657], ["Ga", 0.0, 0.5, 0.1054], ["Ga", 0.1667, 0.8333, 0.1054], ["Ga", 0.0, 0.0, 0.1054], ["Ga", 0.1667, 0.3333, 0.1054], ["Ga", 0.3333, 0.6667, 0.1054], ["Ga", 0.3333, 0.1667, 0.1054], ["Ga", 0.5, 0.5, 0.1054], ["Ga", 0.6667, 0.8333, 0.1054], ["Ga", 0.5, 0.0, 0.1054], ["Ga", 0.6667, 0.3333, 0.1054], ["Ga", 0.8333, 0.6667, 0.1054], ["Ga", 0.8333, 0.1667, 0.1054], ["N", 0.1667, 0.6667, 0.1184], ["N", 0.3333, 1.0, 0.1184], ["N", 0.1667, 0.1667, 0.1184], ["N", 0.3333, 0.5, 0.1184], ["N", 0.5, 0.8333, 0.1184], ["N", 0.5, 0.3333, 0.1184], ["N", 0.6667, 0.6667, 0.1184], ["N", 0.8333, 1.0, 0.1184], ["N", 0.6667, 0.1667, 0.1184], ["N", 0.8333, 0.5, 0.1184], ["N", 0.0, 0.8333, 0.1184], ["N", 1.0, 0.3333, 0.1184], ["Ga", 0.1667, 0.6667, 0.1581], ["Ga", 0.3333, 1.0, 0.1581], ["Ga", 0.1667, 0.1667, 0.1581], ["Ga", 0.3333, 0.5, 0.1581], ["Ga", 0.5, 0.8333, 0.1581], ["Ga", 0.5, 0.3333, 0.1581], ["Ga", 0.6667, 0.6667, 0.1581], ["Ga", 0.8333, 1.0, 0.1581], ["Ga", 0.6667, 0.1667, 0.1581], ["Ga", 0.8333, 0.5, 0.1581], ["Ga", 0.0, 0.8333, 0.1581], ["Ga", 1.0, 0.3333, 0.1581], ["N", 0.0, 0.5, 0.1711], ["N", 0.1667, 0.8333, 0.1711], ["N", 0.0, 0.0, 0.1711], ["N", 0.1667, 0.3333, 0.1711], ["N", 0.3333, 0.6667, 0.1711], ["N", 0.3333, 0.1667, 0.1711], ["N", 0.5, 0.5, 0.1711], ["N", 0.6667, 0.8333, 0.1711], ["N", 0.5, 0.0, 0.1711], ["N", 0.6667, 0.3333, 0.1711], ["N", 0.8333, 0.6667, 0.1711], ["N", 0.8333, 0.1667, 0.1711], ["Ga", 0.0, 0.5, 0.2108], ["Ga", 0.1667, 0.8333, 0.2108], ["Ga", 0.0, 0.0, 0.2108], ["Ga", 0.1667, 0.3333, 0.2108], ["Ga", 0.3333, 0.6667, 0.2108], ["Ga", 0.3333, 0.1667, 0.2108], ["Ga", 0.5, 0.5, 0.2108], ["Ga", 0.6667, 0.8333, 0.2108], ["Ga", 0.5, 0.0, 0.2108], ["Ga", 0.6667, 0.3333, 0.2108], ["Ga", 0.8333, 0.6667, 0.2108], ["Ga", 0.8333, 0.1667, 0.2108], ["N", 0.1667, 0.6667, 0.2237], ["N", 0.3333, 1.0, 0.2237], ["N", 0.1667, 0.1667, 0.2237], ["N", 0.3333, 0.5, 0.2237], ["N", 0.5, 0.8333, 0.2237], ["N", 0.5, 0.3333, 0.2237], ["N", 0.6667, 0.6667, 0.2237], ["N", 0.8333, 1.0, 0.2237], ["N", 0.6667, 0.1667, 0.2237], ["N", 0.8333, 0.5, 0.2237], ["N", 0.0, 0.8333, 0.2237], ["N", 1.0, 0.3333, 0.2237], ["H", 0.3333, 1.0, 0.2444], ["H", 0.1667, 0.1667, 0.2444], ["H", 0.3333, 0.5, 0.2444], ["H", 0.5, 0.8333, 0.2444], ["H", 0.6667, 0.6667, 0.2444], ["H", 0.6667, 0.1667, 0.2444], ["H", 0.8333, 0.5, 0.2444], ["H", 0.0, 0.8333, 0.2444], ["H", 1.0, 0.3333, 0.2444], ["O", 0.0139, 0.8763, 0.8541], ["O", 0.8258, 0.6571, 0.9647], ["O", 0.2216, 0.0414, 0.6583], ["La", 0.1345, 0.3984, 0.7743], ["Ca", 0.4254, 0.4191, 0.8164], ["La", 0.4349, 0.203, 0.6829], ["O", 0.1117, 0.0223, 0.729], ["O", 0.5366, 0.9135, 0.7937], ["Ca", 0.8512, 0.0505, 0.6268], ["O", 0.5135, 0.0558, 0.6584], ["O", 0.8913, 0.9582, 0.7954], ["O", 0.0222, 0.6693, 0.7108], ["Ca", 0.9314, 0.2422, 0.6901], ["Ca", 0.5759, 0.4004, 0.7631], ["O", 0.127, 0.8216, 0.9634], ["O", 0.213, 0.5672, 0.8072], ["O", 0.4603, 0.4581, 0.6075], ["La", 0.2132, 0.5852, 0.8524], ["La", 0.5616, 0.6212, 0.8832], ["O", 0.3453, 0.1455, 0.9621], ["O", 0.294, 0.3256, 0.6765], ["La", 0.2018, 0.6093, 0.9275], ["O", 0.3711, 0.678, 0.9614], ["O", 0.352, 0.9565, 0.7087], ["Ca", 0.9801, 0.8227, 0.6269], ["O", 0.3342, 0.6653, 0.6053], ["O", 0.6734, 0.1511, 0.8486], ["Ca", 0.8912, 0.9628, 0.8783], ["Ca", 0.6313, 0.2102, 0.6253], ["Ca", 0.3256, 0.967, 0.6288], ["O", 0.8203, 0.2122, 0.6067], ["O", 0.1456, 0.7849, 0.6084], ["O", 0.6249, 0.3757, 0.6578], ["La", 0.5887, 0.8577, 0.9397], ["O", 0.6714, 0.3453, 0.9625], ["O", 0.0122, 0.4864, 0.9587], ["Ca", 0.2872, 0.7908, 0.7984], ["La", 0.5028, 0.7989, 0.6346], ["Ca", 0.3954, 0.5571, 0.6878], ["O", 0.798, 0.0218, 0.6726], ["O", 0.4451, 0.0612, 0.9009], ["O", 0.976, 0.4323, 0.6655], ["Ca", 0.5576, 0.9391, 0.8714], ["La", 0.5808, 0.7824, 0.7582], ["Ca", 0.2149, 0.2812, 0.8746], ["O", 0.7421, 0.254, 0.704], ["O", 0.1219, 0.7528, 0.9055], ["O", 0.6915, 0.5554, 0.8563], ["O", 0.4394, 0.7365, 0.9032], ["La", 0.2424, 0.6955, 0.7159], ["O", 0.3849, 0.1653, 0.6063], ["O", 0.7529, 0.8587, 0.9664], ["O", 0.5788, 0.6784, 0.6627], ["La", 0.125, 0.5463, 0.6291], ["La", 0.8344, 0.4961, 0.685], ["O", 0.0016, 0.2433, 0.7346], ["O", 0.451, 0.3816, 0.8989], ["Ca", 0.847, 0.4521, 0.8114], ["O", 0.1096, 0.4044, 0.8994], ["O", 0.3183, 0.1696, 0.8513], ["O", 0.5468, 0.1771, 0.7667], ["O", 0.0289, 0.032, 0.6089], ["La", 0.9464, 0.8562, 0.942], ["La", 0.1169, 0.0633, 0.8166], ["O", 0.2329, 0.2734, 0.7908], ["Ca", 0.0983, 0.8913, 0.6915], ["La", 0.7615, 0.7293, 0.8183], ["La", 0.9848, 0.2266, 0.9329], ["Ca", 0.7531, 0.8061, 0.6904], ["O", 0.2695, 0.5037, 0.733], ["O", 0.8124, 0.7474, 0.9063], ["O", 0.2702, 0.9954, 0.7983], ["O", 0.3615, 0.492, 0.8539], ["La", 0.5911, 0.9992, 0.6974], ["La", 0.7726, 0.238, 0.7513], ["La", 0.9464, 0.7049, 0.7545], ["O", 0.7526, 0.0549, 0.9078], ["O", 0.8276, 0.6255, 0.6066], ["O", 0.8036, 0.1502, 0.963], ["Ca", 0.8023, 0.0764, 0.8187], ["O", 0.2876, 0.6572, 0.6628], ["O", 0.4223, 0.2732, 0.7278], ["O", 0.6861, 0.8393, 0.8548], ["O", 0.4965, 0.7687, 0.7138], ["O", 0.7843, 0.7784, 0.7373], ["O", 0.7102, 0.0061, 0.74], ["O", 0.1776, 0.3237, 0.9615], ["O", 0.8901, 0.738, 0.6683], ["Ca", 0.9197, 0.0143, 0.7484], ["O", 0.8919, 0.2803, 0.7935], ["O", 0.9169, 0.6754, 0.8012], ["O", 0.0931, 0.1023, 0.9147], ["O", 0.5903, 0.3426, 0.8161], ["O", 0.5156, 0.9884, 0.6059], ["Ca", 0.8858, 0.2901, 0.8712], ["O", 0.1434, 0.3569, 0.6079], ["La", 0.5701, 0.3107, 0.8678], ["Ca", 0.2202, 0.2735, 0.721], ["Ca", 0.6468, 0.5676, 0.6338], ["La", 0.5091, 0.1044, 0.8108], ["O", 0.7642, 0.3682, 0.901], ["Ca", 0.8415, 0.5126, 0.9386], ["La", 0.3147, 0.0388, 0.7494], ["O", 0.9718, 0.5014, 0.8519], ["O", 0.2032, 0.7739, 0.7564], ["La", 0.2363, 0.9421, 0.872], ["O", 0.4951, 0.9815, 0.9618], ["O", 0.3342, 0.837, 0.8476], ["O", 0.5755, 0.5934, 0.788], ["Ca", 0.3148, 0.2768, 0.9348], ["Ca", 0.9121, 0.649, 0.8746], ["O", 0.995, 0.1598, 0.8511], ["La", 0.6387, 0.1819, 0.9317], ["Ca", 0.3063, 0.9573, 0.9395], ["O", 0.8012, 0.4687, 0.7562], ["La", 0.2607, 0.2557, 0.6292], ["O", 0.6955, 0.8369, 0.6084]]}, "structure_after_r2scan": {"lattice_angstrom": [[9.567, 5.524, 0.0], [-9.567, 5.524, 0.0], [0.0, 0.0, 49.291]], "sites_fractional": [["Ga", 0.9982, 0.4989, 0.5608], ["Ga", 0.1585, 0.8264, 0.5715], ["Ga", 0.0033, 0.0099, 0.5712], ["Ga", 0.1627, 0.341, 0.5709], ["Ga", 0.3356, 0.6673, 0.5692], ["Ga", 0.3376, 0.1655, 0.5703], ["Ga", 0.4916, 0.4976, 0.5718], ["Ga", 0.6697, 0.8353, 0.5713], ["Ga", 0.496, 0.9953, 0.5699], ["Ga", 0.6634, 0.3334, 0.5608], ["Ga", 0.8264, 0.664, 0.5709], ["Ga", 0.8268, 0.1748, 0.5708], ["N", 0.1656, 0.6666, 0.5557], ["N", 0.3265, 0.9931, 0.5569], ["N", 0.172, 0.1748, 0.5577], ["N", 0.3295, 0.4999, 0.5559], ["N", 0.5025, 0.8332, 0.5562], ["N", 0.4981, 0.3354, 0.5555], ["N", 0.6613, 0.6642, 0.5572], ["N", 0.8341, 0.008, 0.5577], ["N", 0.6598, 0.1647, 0.5549], ["N", 0.8319, 0.5012, 0.5549], ["N", 0.9954, 0.8349, 0.5578], ["N", 0.9953, 0.3313, 0.555], ["Ga", 0.1697, 0.6698, 0.5159], ["Ga", 0.3323, 0.999, 0.5174], ["Ga", 0.1673, 0.1677, 0.5178], ["Ga", 0.3329, 0.4998, 0.5171], ["Ga", 0.5013, 0.8333, 0.5171], ["Ga", 0.4967, 0.3339, 0.516], ["Ga", 0.6651, 0.6665, 0.5178], ["Ga", 0.8334, 0.0003, 0.5179], ["Ga", 0.6658, 0.1637, 0.5157], ["Ga", 0.8331, 0.5023, 0.5147], ["Ga", 0.9998, 0.8344, 0.5179], ["Ga", 0.9999, 0.3304, 0.5157], ["N", 0.0, 0.5, 0.5035], ["N", 0.1667, 0.8333, 0.5035], ["N", 0.0, 0.0, 0.5035], ["N", 0.1667, 0.3333, 0.5035], ["N", 0.3333, 0.6667, 0.5035], ["N", 0.3333, 0.1667, 0.5035], ["N", 0.5, 0.5, 0.5035], ["N", 0.6667, 0.8333, 0.5035], ["N", 0.5, 0.0, 0.5035], ["N", 0.6667, 0.3333, 0.5035], ["N", 0.8333, 0.6667, 0.5035], ["N", 0.8333, 0.1667, 0.5035], ["Ga", 0.0, 0.5, 0.4638], ["Ga", 0.1667, 0.8333, 0.4638], ["Ga", 0.0, 0.0, 0.4638], ["Ga", 0.1667, 0.3333, 0.4638], ["Ga", 0.3333, 0.6667, 0.4638], ["Ga", 0.3333, 0.1667, 0.4638], ["Ga", 0.5, 0.5, 0.4638], ["Ga", 0.6667, 0.8333, 0.4638], ["Ga", 0.5, 0.0, 0.4638], ["Ga", 0.6667, 0.3333, 0.4638], ["Ga", 0.8333, 0.6667, 0.4638], ["Ga", 0.8333, 0.1667, 0.4638], ["N", 0.1667, 0.6667, 0.4509], ["N", 0.3333, 1.0, 0.4509], ["N", 0.1667, 0.1667, 0.4509], ["N", 0.3333, 0.5, 0.4509], ["N", 0.5, 0.8333, 0.4509], ["N", 0.5, 0.3333, 0.4509], ["N", 0.6667, 0.6667, 0.4509], ["N", 0.8333, 1.0, 0.4509], ["N", 0.6667, 0.1667, 0.4509], ["N", 0.8333, 0.5, 0.4509], ["N", 0.0, 0.8333, 0.4509], ["N", 1.0, 0.3333, 0.4509], ["Ga", 0.1667, 0.6667, 0.4111], ["Ga", 0.3333, 1.0, 0.4111], ["Ga", 0.1667, 0.1667, 0.4111], ["Ga", 0.3333, 0.5, 0.4111], ["Ga", 0.5, 0.8333, 0.4111], ["Ga", 0.5, 0.3333, 0.4111], ["Ga", 0.6667, 0.6667, 0.4111], ["Ga", 0.8333, 1.0, 0.4111], ["Ga", 0.6667, 0.1667, 0.4111], ["Ga", 0.8333, 0.5, 0.4111], ["Ga", 0.0, 0.8333, 0.4111], ["Ga", 1.0, 0.3333, 0.4111], ["N", 0.0, 0.5, 0.3982], ["N", 0.1667, 0.8333, 0.3982], ["N", 0.0, 0.0, 0.3982], ["N", 0.1667, 0.3333, 0.3982], ["N", 0.3333, 0.6667, 0.3982], ["N", 0.3333, 0.1667, 0.3982], ["N", 0.5, 0.5, 0.3982], ["N", 0.6667, 0.8333, 0.3982], ["N", 0.5, 0.0, 0.3982], ["N", 0.6667, 0.3333, 0.3982], ["N", 0.8333, 0.6667, 0.3982], ["N", 0.8333, 0.1667, 0.3982], ["Ga", 0.0, 0.5, 0.3585], ["Ga", 0.1667, 0.8333, 0.3585], ["Ga", 0.0, 0.0, 0.3585], ["Ga", 0.1667, 0.3333, 0.3585], ["Ga", 0.3333, 0.6667, 0.3585], ["Ga", 0.3333, 0.1667, 0.3585], ["Ga", 0.5, 0.5, 0.3585], ["Ga", 0.6667, 0.8333, 0.3585], ["Ga", 0.5, 0.0, 0.3585], ["Ga", 0.6667, 0.3333, 0.3585], ["Ga", 0.8333, 0.6667, 0.3585], ["Ga", 0.8333, 0.1667, 0.3585], ["N", 0.1667, 0.6667, 0.3455], ["N", 0.3333, 1.0, 0.3455], ["N", 0.1667, 0.1667, 0.3455], ["N", 0.3333, 0.5, 0.3455], ["N", 0.5, 0.8333, 0.3455], ["N", 0.5, 0.3333, 0.3455], ["N", 0.6667, 0.6667, 0.3455], ["N", 0.8333, 1.0, 0.3455], ["N", 0.6667, 0.1667, 0.3455], ["N", 0.8333, 0.5, 0.3455], ["N", 0.0, 0.8333, 0.3455], ["N", 1.0, 0.3333, 0.3455], ["H", 0.3333, 1.0, 0.3248], ["H", 0.1667, 0.1667, 0.3248], ["H", 0.3333, 0.5, 0.3248], ["H", 0.5, 0.8333, 0.3248], ["H", 0.6667, 0.6667, 0.3248], ["H", 0.6667, 0.1667, 0.3248], ["H", 0.8333, 0.5, 0.3248], ["H", 0.0, 0.8333, 0.3248], ["H", 1.0, 0.3333, 0.3248], ["Ga", 0.0058, 0.4965, 0.9973], ["Ga", 0.1675, 0.8257, 0.9985], ["Ga", 0.0009, 0.0007, 0.0082], ["Ga", 0.1677, 0.3315, 0.9987], ["Ga", 0.3445, 0.6697, 0.9978], ["Ga", 0.3342, 0.1596, 0.9987], ["Ga", 0.5014, 0.4983, 0.0069], ["Ga", 0.6816, 0.837, 0.001], ["Ga", 0.5014, 0.9987, 0.9983], ["Ga", 0.6704, 0.3353, 0.9992], ["Ga", 0.8356, 0.6636, 0.9994], ["Ga", 0.8288, 0.1658, 0.9992], ["N", 0.1729, 0.6619, 0.0121], ["N", 0.3334, 0.994, 0.0127], ["N", 0.1716, 0.1671, 0.0132], ["N", 0.3341, 0.4988, 0.0129], ["N", 0.5105, 0.8358, 0.0122], ["N", 0.4995, 0.3298, 0.013], ["N", 0.6699, 0.6644, 0.0138], ["N", 0.8378, 0.0066, 0.0153], ["N", 0.6637, 0.1664, 0.0129], ["N", 0.8405, 0.5001, 0.0126], ["N", 0.0021, 0.8325, 0.0131], ["N", 0.0007, 0.3297, 0.0123], ["Ga", 0.167, 0.6652, 0.0516], ["Ga", 0.3335, 0.9985, 0.0519], ["Ga", 0.1696, 0.1692, 0.0531], ["Ga", 0.3314, 0.5005, 0.0529], ["Ga", 0.5007, 0.8341, 0.0518], ["Ga", 0.5003, 0.3309, 0.053], ["Ga", 0.6687, 0.6679, 0.0535], ["Ga", 0.8323, 0.0018, 0.0541], ["Ga", 0.6657, 0.1661, 0.0521], ["Ga", 0.835, 0.4994, 0.0519], ["Ga", 0.0009, 0.8312, 0.0532], ["Ga", 0.9994, 0.3331, 0.0517], ["N", 0.0, 0.5, 0.0657], ["N", 0.1667, 0.8333, 0.0657], ["N", 0.0, 0.0, 0.0657], ["N", 0.1667, 0.3333, 0.0657], ["N", 0.3333, 0.6667, 0.0657], ["N", 0.3333, 0.1667, 0.0657], ["N", 0.5, 0.5, 0.0657], ["N", 0.6667, 0.8333, 0.0657], ["N", 0.5, 0.0, 0.0657], ["N", 0.6667, 0.3333, 0.0657], ["N", 0.8333, 0.6667, 0.0657], ["N", 0.8333, 0.1667, 0.0657], ["Ga", 0.0, 0.5, 0.1054], ["Ga", 0.1667, 0.8333, 0.1054], ["Ga", 0.0, 0.0, 0.1054], ["Ga", 0.1667, 0.3333, 0.1054], ["Ga", 0.3333, 0.6667, 0.1054], ["Ga", 0.3333, 0.1667, 0.1054], ["Ga", 0.5, 0.5, 0.1054], ["Ga", 0.6667, 0.8333, 0.1054], ["Ga", 0.5, 0.0, 0.1054], ["Ga", 0.6667, 0.3333, 0.1054], ["Ga", 0.8333, 0.6667, 0.1054], ["Ga", 0.8333, 0.1667, 0.1054], ["N", 0.1667, 0.6667, 0.1184], ["N", 0.3333, 1.0, 0.1184], ["N", 0.1667, 0.1667, 0.1184], ["N", 0.3333, 0.5, 0.1184], ["N", 0.5, 0.8333, 0.1184], ["N", 0.5, 0.3333, 0.1184], ["N", 0.6667, 0.6667, 0.1184], ["N", 0.8333, 1.0, 0.1184], ["N", 0.6667, 0.1667, 0.1184], ["N", 0.8333, 0.5, 0.1184], ["N", 0.0, 0.8333, 0.1184], ["N", 1.0, 0.3333, 0.1184], ["Ga", 0.1667, 0.6667, 0.1581], ["Ga", 0.3333, 1.0, 0.1581], ["Ga", 0.1667, 0.1667, 0.1581], ["Ga", 0.3333, 0.5, 0.1581], ["Ga", 0.5, 0.8333, 0.1581], ["Ga", 0.5, 0.3333, 0.1581], ["Ga", 0.6667, 0.6667, 0.1581], ["Ga", 0.8333, 1.0, 0.1581], ["Ga", 0.6667, 0.1667, 0.1581], ["Ga", 0.8333, 0.5, 0.1581], ["Ga", 0.0, 0.8333, 0.1581], ["Ga", 1.0, 0.3333, 0.1581], ["N", 0.0, 0.5, 0.1711], ["N", 0.1667, 0.8333, 0.1711], ["N", 0.0, 0.0, 0.1711], ["N", 0.1667, 0.3333, 0.1711], ["N", 0.3333, 0.6667, 0.1711], ["N", 0.3333, 0.1667, 0.1711], ["N", 0.5, 0.5, 0.1711], ["N", 0.6667, 0.8333, 0.1711], ["N", 0.5, 0.0, 0.1711], ["N", 0.6667, 0.3333, 0.1711], ["N", 0.8333, 0.6667, 0.1711], ["N", 0.8333, 0.1667, 0.1711], ["Ga", 0.0, 0.5, 0.2108], ["Ga", 0.1667, 0.8333, 0.2108], ["Ga", 0.0, 0.0, 0.2108], ["Ga", 0.1667, 0.3333, 0.2108], ["Ga", 0.3333, 0.6667, 0.2108], ["Ga", 0.3333, 0.1667, 0.2108], ["Ga", 0.5, 0.5, 0.2108], ["Ga", 0.6667, 0.8333, 0.2108], ["Ga", 0.5, 0.0, 0.2108], ["Ga", 0.6667, 0.3333, 0.2108], ["Ga", 0.8333, 0.6667, 0.2108], ["Ga", 0.8333, 0.1667, 0.2108], ["N", 0.1667, 0.6667, 0.2237], ["N", 0.3333, 1.0, 0.2237], ["N", 0.1667, 0.1667, 0.2237], ["N", 0.3333, 0.5, 0.2237], ["N", 0.5, 0.8333, 0.2237], ["N", 0.5, 0.3333, 0.2237], ["N", 0.6667, 0.6667, 0.2237], ["N", 0.8333, 1.0, 0.2237], ["N", 0.6667, 0.1667, 0.2237], ["N", 0.8333, 0.5, 0.2237], ["N", 0.0, 0.8333, 0.2237], ["N", 1.0, 0.3333, 0.2237], ["H", 0.3333, 1.0, 0.2444], ["H", 0.1667, 0.1667, 0.2444], ["H", 0.3333, 0.5, 0.2444], ["H", 0.5, 0.8333, 0.2444], ["H", 0.6667, 0.6667, 0.2444], ["H", 0.6667, 0.1667, 0.2444], ["H", 0.8333, 0.5, 0.2444], ["H", 0.0, 0.8333, 0.2444], ["H", 1.0, 0.3333, 0.2444], ["O", 0.9808, 0.8921, 0.8533], ["O", 0.8415, 0.6726, 0.9632], ["O", 0.2064, 0.0508, 0.6576], ["La", 0.1047, 0.4247, 0.7734], ["Ca", 0.3985, 0.4432, 0.8149], ["La", 0.4187, 0.2149, 0.6835], ["O", 0.0904, 0.0425, 0.7289], ["O", 0.5231, 0.9543, 0.7948], ["Ca", 0.8464, 0.0575, 0.6269], ["O", 0.498, 0.0663, 0.6583], ["O", 0.8613, 0.9732, 0.7955], ["O", 0.0141, 0.701, 0.7091], ["Ca", 0.9166, 0.2557, 0.6897], ["Ca", 0.5602, 0.4366, 0.7583], ["O", 0.1484, 0.799, 0.9623], ["O", 0.1849, 0.595, 0.8071], ["O", 0.457, 0.4633, 0.6075], ["La", 0.186, 0.6099, 0.852], ["La", 0.5333, 0.6487, 0.8818], ["O", 0.3292, 0.1444, 0.9623], ["O", 0.2578, 0.3356, 0.6758], ["La", 0.206, 0.6361, 0.931], ["O", 0.3809, 0.677, 0.9614], ["O", 0.3485, 0.9879, 0.71], ["Ca", 0.9686, 0.8256, 0.6271], ["O", 0.328, 0.67, 0.6057], ["O", 0.6514, 0.1787, 0.8482], ["Ca", 0.8627, 0.9879, 0.8771], ["Ca", 0.6264, 0.2226, 0.6275], ["Ca", 0.3136, 0.9737, 0.6296], ["O", 0.8108, 0.2159, 0.606], ["O", 0.1364, 0.7874, 0.6083], ["O", 0.6089, 0.3864, 0.6587], ["La", 0.6078, 0.8767, 0.9383], ["O", 0.6689, 0.3532, 0.9629], ["O", 0.0106, 0.4786, 0.9598], ["Ca", 0.2697, 0.8205, 0.7985], ["La", 0.4956, 0.8111, 0.635], ["Ca", 0.3737, 0.5678, 0.6884], ["O", 0.7821, 0.0303, 0.6717], ["O", 0.4258, 0.0965, 0.9005], ["O", 0.9599, 0.4464, 0.6658], ["Ca", 0.5275, 0.9628, 0.8702], ["La", 0.5618, 0.8036, 0.7586], ["Ca", 0.1982, 0.3118, 0.8748], ["O", 0.7218, 0.259, 0.7024], ["O", 0.0768, 0.7863, 0.9071], ["O", 0.674, 0.5864, 0.8587], ["O", 0.4227, 0.7748, 0.9045], ["La", 0.2302, 0.7231, 0.7155], ["O", 0.3733, 0.1695, 0.6065], ["O", 0.7574, 0.8646, 0.9669], ["O", 0.557, 0.6824, 0.6629], ["La", 0.1161, 0.5553, 0.6309], ["La", 0.8157, 0.5067, 0.6887], ["O", 0.9759, 0.2615, 0.735], ["O", 0.4244, 0.4107, 0.8984], ["Ca", 0.8155, 0.4584, 0.8154], ["O", 0.0982, 0.4358, 0.9015], ["O", 0.2913, 0.1929, 0.8509], ["O", 0.5241, 0.2192, 0.7682], ["O", 0.0205, 0.0341, 0.6083], ["La", 0.9494, 0.8672, 0.9375], ["La", 0.0879, 0.0945, 0.8165], ["O", 0.2032, 0.2986, 0.7896], ["Ca", 0.0705, 0.9125, 0.6909], ["La", 0.7409, 0.7451, 0.8178], ["La", 0.9834, 0.2497, 0.9335], ["Ca", 0.7286, 0.8132, 0.691], ["O", 0.2403, 0.5229, 0.7322], ["O", 0.7747, 0.7959, 0.9083], ["O", 0.2383, 0.018, 0.7981], ["O", 0.3385, 0.5194, 0.8527], ["La", 0.5775, 0.011, 0.6968], ["La", 0.7406, 0.2537, 0.7505], ["La", 0.9269, 0.7228, 0.7527], ["O", 0.7455, 0.0883, 0.9061], ["O", 0.8178, 0.6271, 0.6065], ["O", 0.7979, 0.1463, 0.9628], ["Ca", 0.7542, 0.0839, 0.8164], ["O", 0.278, 0.6806, 0.6629], ["O", 0.401, 0.3001, 0.7263], ["O", 0.6578, 0.8658, 0.8535], ["O", 0.4841, 0.7797, 0.7139], ["O", 0.7669, 0.7989, 0.7376], ["O", 0.6896, 0.0251, 0.7404], ["O", 0.1743, 0.3226, 0.9621], ["O", 0.8644, 0.7503, 0.6675], ["Ca", 0.8987, 0.0354, 0.7488], ["O", 0.8603, 0.3032, 0.7923], ["O", 0.87, 0.664, 0.7978], ["O", 0.0849, 0.119, 0.9134], ["O", 0.5667, 0.3725, 0.8201], ["O", 0.5078, 0.9981, 0.6062], ["Ca", 0.8615, 0.3043, 0.8719], ["O", 0.133, 0.3595, 0.6072], ["La", 0.5471, 0.3373, 0.8695], ["Ca", 0.1957, 0.293, 0.7215], ["Ca", 0.6402, 0.5801, 0.6351], ["La", 0.4775, 0.1381, 0.8119], ["O", 0.7434, 0.386, 0.902], ["Ca", 0.848, 0.5158, 0.9397], ["La", 0.2926, 0.063, 0.7498], ["O", 0.946, 0.5217, 0.8536], ["O", 0.1864, 0.7979, 0.7563], ["La", 0.2046, 0.9717, 0.872], ["O", 0.4927, 0.9872, 0.9607], ["O", 0.3041, 0.8626, 0.8485], ["O", 0.5512, 0.6158, 0.7869], ["Ca", 0.3055, 0.2793, 0.9337], ["Ca", 0.8887, 0.6694, 0.8752], ["O", 0.9788, 0.1888, 0.8515], ["La", 0.6257, 0.1921, 0.9302], ["Ca", 0.3034, 0.9681, 0.9385], ["O", 0.7732, 0.4899, 0.7416], ["La", 0.2511, 0.2642, 0.6299], ["O", 0.6893, 0.8427, 0.6084]]}, "definitions": "The barrier for holes is the channel's valence edge less the insulator's, and that for electrons is the insulator's conduction edge less the channel's. By our own rule, the glass's valence edge passes over one filled level for every 20 anions, which in oxides usually puts it 0.2 to 0.7 eV under the highest, and with nitrogen can put it further. Its conduction edge passes over up to as many empty levels that are spread over fewer than ten atoms.", "run_times": ["r²SCAN and HSE06 on the channel's crystal (4 atoms): 11 s on 16 vCPUs (Intel Xeon).", "melt, quench and vibrations of the glass with PET-MAD, 6 runs (99 atoms): 1,906 to 2,664 s each on 4 vCPUs (AMD EPYC).", "r²SCAN relaxation of the glass in the DFT code, 6 runs (99 atoms): 201 to 595 s each on 16 vCPUs (AMD EPYC).", "levels of the glass in the DFT code, once with HSE06 and twice with dielectric-dependent PBE0, 6 runs (99 atoms): 333 to 953 s each on 16 vCPUs (AMD EPYC, Intel Xeon).", "melt and quench of the insulator on the channel with PET-MAD, 10 runs (285 atoms): 724 to 1,442 s each on 16 vCPUs (AMD EPYC, Intel Xeon).", "r²SCAN relaxation of the stack in the DFT code, 10 runs (375 atoms): 746 to 1,560 s each on 16 vCPUs (AMD EPYC, Intel Xeon)."]}